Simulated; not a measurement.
{"formula": "NaTcF6", "space_group": "P312", "property": "band gap", "method": {"name": "HSE06, without phonons or spin–orbit coupling", "program": "dft", "known_error": "In our one test on a magnet of a 4d or 5d metal HSE06's gap was about 2 eV wider than the measured one, and in 44 magnetic insulators of 3d metals it missed by 0.7 eV on average."}, "notes": ["Whether the gap is direct is judged in the zone of the magnetic cell, which is twice as large as the crystal's primitive cell and folds its bands.", "The remaining notes are on the crystal's structure and ground state.", "r²SCAN can choose the wrong magnetic order, or give one to a crystal that really has none."], "caution": "The crystal's structure or ground state is in some doubt; see the notes after the results.", "structure": {"cell": {"a": 5.146, "c": 5.021}, "sites": [["Na", "1a", 0, 0, 0], ["Tc", "1d", "1/3", "2/3", 0.5], ["F", "6l", 0.0413, 0.3721, 0.2779]], "relaxed_in": "r²SCAN", "starting_structure": "a calculated one from the Alexandria database"}, "values": {"band_gap_eV": 2.06, "gap_type": "indirect", "least_direct_gap_eV": 2.12}, "ground_state": {"method": "r²SCAN", "program": "dft", "energy_above_hull_meV_per_atom": 0, "band_gap_eV": 0.39, "magnetic_order": "antiferromagnetic", "kind_of_order_is_decided_in_this_method": false}, "notes_on_the_results": {"notes": ["The remaining notes are on the crystal's structure and ground state.", "The magnetic order is undecided, since the lowest states are too close to rank with confidence.", "The gap depends on the order: in r²SCAN and on the same k-points, another state, with a net moment of 2.0 μB per formula unit, has a gap that is 0.12 eV narrower."]}, "run_times": {"this_property": ["HSE06 single point (16 atoms, 32 k-points, spin-polarised): 57 s on 16 vCPUs (Intel Xeon)."]}}